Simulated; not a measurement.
{"formula": "Ba2CuTeO6", "space_group": "I4/mmm", "property": "refractive index and optical absorption", "method": {"name": "r²SCAN by independent particles, moved to HSE06's gap, without excitons, local fields, phonons or spin–orbit coupling", "program": "dft", "known_error": "We have no test on magnets, and in our tests on 54 other crystals with direct gaps over 1.2 eV, it missed the refractive index measured below the gap by 3% on average."}, "notes": ["The onsets share the error of HSE06's gap. In our tests on nine magnetic oxides of copper, HSE06's gap was always wider than the measured one, by 1.4 eV on average.", "The remaining notes are on the crystal's structure and ground state.", "r²SCAN can choose the wrong magnetic order, or give one to a crystal that really has none."], "caution": "Some of these results are doubtful; see the notes after them.", "values": {"refractive_index_at_long_wavelengths": 2.09, "electronic_permittivity": 4.36, "refractive_index_at_589_nm": 2.19, "refractive_index_at_589_nm_by_polarisation": {"across c": 2.24, "along c": 2.07}, "birefringence_at_long_wavelengths": 0.133, "birefringence_at_589_nm": 0.181, "abbe_number": 12, "onset_of_direct_absorption_at_1_per_μm_eV": 3.14, "onset_above_band_gap_eV": 0.18, "onset_of_direct_absorption_at_10_per_μm_eV": 3.23, "direct_absorption_at_589_nm_per_μm": 0, "efficiency_of_an_ideal_solar_cell_0.5_μm_thick_by_direct_absorption_percent": 3.0}, "structure": {"cell": {"a": 5.588, "c": 8.73}, "sites": [["Ba", "4d", 0, 0.5, 0.25], ["Cu", "2a", 0, 0, 0], ["Te", "2b", 0, 0, 0.5], ["O", "4e", 0, 0, 0.2813], ["O", "8h", 0.2524, 0.2524, 0]], "relaxed_in": "r²SCAN", "starting_structure": "a calculated one from the Open Quantum Materials Database"}, "ground_state": {"method": "r²SCAN", "program": "dft", "energy_above_hull_meV_per_atom": 7, "magnetic_order": "antiferromagnetic", "kind_of_order_is_decided_in_this_method": false}, "notes_on_the_results": {"notes": ["Every transition is moved up by 1.89 eV, which makes the least direct gap 3.09 eV, as in HSE06. The band gap in HSE06 is 2.96 eV, and without phonons nothing is absorbed between the two.", "The transition across r²SCAN's least direct gap is forbidden or nearly so: its Kane energy 2|p|²/m is under 0.01 eV. No transition at that point up to 3.0 eV higher has a mean Kane energy of 1 eV.", "The polarisations' onsets lie close together: their spread, from where one reaches 1 per μm to where all do, is 0.01 eV.", "Up to 10 eV, the mean ε₂, smoothed by 0.1 eV, has peaks of 3.1 at 3.4 eV, 2.9 at 4.2 eV and 2.3 at 5.9 eV.", "Sunlight (AM1.5G) offers 2.1 mA/cm² above the band gap of 2.96 eV, of which a film 500 nm thick on a mirror, with no reflection at its front, absorbs 1.2 by direct transitions. With only the radiative loss of a perfect absorber with that gap, a film's efficiency would be 3.0%. That is as uncertain as the absorption near the edge.", "The shift exceeds the gap that it corrects, so the strength of the absorption near the edge is uncertain. Where that absorption is strong, the index is uncertain too, even at long wavelengths. In a magnet one shift for all transitions is crude, and those within an ion's own shell, which colour many such crystals, are missing. If p, d or f levels of Te form a band edge, spin–orbit coupling mixes them, which can brighten a weak or forbidden transition, though not one that parity forbids.", "The order of its spins splits polarisations that the given structure makes alike, so the spread of the onsets is unsure, and the birefringence may owe something to that order.", "The remaining notes are on the crystal's structure and ground state.", "The crystal's relaxation began in space group Fm-3m with 10 atoms in the primitive cell, and didn't keep that symmetry.", "The crystal lies 7 meV per atom above another structure of this formula, one from the Materials Project in space group P-1.", "The magnetic order is undecided, since the states that were compared may fill their orbitals differently.", "Against the structure on which the magnetic orders were first compared, the lowest one's relaxation strains the crystal by up to 5.3% and shifts atoms by up to 0.12 Å.", "Without a U, the gap in r²SCAN of a compound with moments on an open d shell can be several times too narrow."]}, "run_times": {"this_property": ["HSE06 single point with band energies (20 atoms, 32 k-points, bands at 3 k-points, spin-polarised): 80 s on 16 vCPUs (Intel Xeon).", "r²SCAN single point with independent-particle optics (20 atoms, 150 k-points, 75-point k-mesh for the optics, 171 bands, k·p interpolation between the k-points, spin-polarised): 59 s on 16 vCPUs (Intel Xeon).", "r²SCAN single point with independent-particle optics (20 atoms, 150 k-points, 1 k-point for the optics, 46 empty bands, spin-polarised): 29 s on 16 vCPUs (AMD EPYC).", "Together these used 45 vCPU-minutes."]}}